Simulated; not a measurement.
{"material": "amorphous Ge₂₄Se₆₅Te₁₁", "nominal_atomic_percent": {"Ge": 24.0, "Se": 65.0, "Te": 11.0}, "how_its_cells_were_made": "A learned potential (a NEP) cooled 6 melts of about 100 atoms (starting temperature 1200 K) at 0.7 K/ps, under 0.3 GPa, and another, PET-MAD, annealed them. VASP, in r²SCAN+rVV10 without spin, then relaxed each glass's atoms and volume at 0 K. The melts were cooled under a load, which was chosen to bring six trial glasses near their measured densities. So fast a quench leaves more disorder than a real glass has, and the composition may really crystallise or unmix.", "cell": "Number 6 of 6. One cell's values scatter about the glass's.", "atoms_in_the_cell": {"Ge": 24, "Se": 65, "Te": 11}, "structure": {"method": "A learned potential's quench, last relaxed in r²SCAN+rVV10 by our DFT code.", "cubic_cell_side_angstrom": 14.77, "positions_angstrom": {"Ge": [[4.9, 12.14, 6.15], [11.89, 9.11, 13.14], [10.44, 3.81, 2.47], [14.46, 13.62, 6.97], [4.27, 4.16, 9.8], [9.6, 8.06, 6.77], [13.8, 0.9, 13.05], [5.67, 11.88, 12.76], [8.98, 1.13, 11.42], [10.12, 7.29, 3.24], [8.7, 4.81, 5.39], [1.25, 13.27, 11.91], [8.48, 11.31, 7.07], [5.38, 8.47, 13.14], [9.71, 12.79, 3.98], [2.33, 12.15, 8.53], [11.96, 0.61, 8.3], [1.71, 5.81, 9.91], [11.28, 10.44, 1.54], [7.6, 14.35, 2.43], [9.39, 1.78, 0.29], [3.92, 14.23, 3.45], [13.71, 7.91, 10.54], [5.57, 4.99, 13.27]], "Se": [[10.52, 12.05, 6.09], [1.18, 7.66, 11.27], [4.2, 12.08, 2.47], [4.7, 3.45, 0.09], [4.59, 2.59, 8.03], [11.54, 2.06, 1.32], [8.72, 5.92, 7.51], [9.35, 2.87, 12.92], [7.38, 7.63, 12.15], [11.66, 14.58, 13.48], [0.23, 12.52, 13.87], [11.37, 7.73, 5.22], [6.18, 3.99, 11.18], [1.25, 11.36, 10.47], [1.46, 7.69, 4.98], [10.69, 9.03, 8.63], [13.42, 7.99, 14.61], [13.97, 3.09, 2.74], [0.95, 11.68, 6.65], [13.01, 1.62, 6.34], [10.74, 3.75, 4.84], [3.84, 7.08, 2.14], [0.03, 0.35, 10.99], [12.95, 10.03, 11.21], [3.87, 6.66, 13.2], [10.91, 11.02, 14.03], [13.83, 3.26, 13.34], [2.24, 3.77, 10.99], [4.25, 10.84, 8.05], [13.28, 14.44, 5.06], [7.18, 3.02, 5.4], [12.78, 13.2, 8.62], [3.34, 14.43, 12.2], [3.9, 14.25, 5.81], [5.84, 9.42, 0.5], [3.79, 6.3, 8.88], [1.95, 0.7, 2.93], [13.42, 9.47, 1.69], [13.68, 7.66, 8.16], [7.74, 9.32, 5.98], [7.63, 6.05, 13.88], [4.39, 13.42, 14.03], [6.65, 0.55, 11.22], [9.33, 9.22, 2.15], [10.49, 14.03, 11.54], [8.33, 14.43, 0.15], [12.4, 2.2, 10.0], [7.31, 10.94, 14.2], [3.02, 2.61, 3.97], [11.27, 5.91, 1.7], [3.69, 7.19, 4.52], [9.62, 0.36, 7.82], [10.58, 7.3, 12.31], [8.23, 3.33, 1.71], [5.59, 0.83, 2.45], [11.62, 12.53, 2.56], [12.63, 6.23, 11.87], [2.91, 14.41, 8.9], [4.32, 10.68, 4.37], [7.0, 13.09, 6.69], [7.97, 6.43, 3.8], [9.23, 0.34, 3.97], [4.38, 10.11, 11.81], [0.37, 0.04, 0.05], [7.65, 12.04, 3.02]], "Te": [[0.56, 3.06, 0.64], [1.07, 0.96, 7.63], [14.44, 5.26, 8.35], [6.51, 12.89, 10.5], [11.05, 4.07, 8.85], [5.03, 4.2, 6.1], [1.39, 3.78, 5.53], [0.19, 5.62, 3.87], [8.95, 10.73, 9.56], [8.79, 2.45, 9.03], [5.42, 5.08, 1.94]]}}, "density": {"method": "The volume that VASP's r²SCAN+rVV10 gave after the learned potential's quench.", "known_error": "It was about 4% under the measured density in 32 chalcogenide glasses and films.", "g_per_cm3": 4.27}, "thermal_conductivity": {"method": "Calculated by the harmonic theory of Allen and Feldman, in r²SCAN+rVV10 without spin, by our plane-wave PAW DFT code. That relaxed the cell's atoms again at its volume, to 0.003 eV/Å, and found its force constants by perturbation theory, at 300 eV and Γ. They were interpolated to 4×4×4 wavevectors, with the long-ranged forces of the Born charges. A mode's diffusivity sums its couplings to the others by the heat flux, and we gave that sum's delta function a Gaussian's standard deviation of 0.37 meV, which is four spacings of the lower half of the modes. The modes have Bose–Einstein statistics, and the structure is frozen at every temperature. Anharmonicity, the long free paths of sound waves, any electrons' heat and a film's interfaces are left out.", "known_error": "It usually reads low, and it failed its check on changes. For about 35 chalcogenide glasses and films at room temperature, it gave a median of about 0.75 of the measured value, and 0.6 to 1.15 for eight in ten. Most bulk selenides read about 0.7, as did Ge₂Sb₂Te₅, the best-measured film, while one laboratory's films and two Te-rich glasses mostly read high. It followed the changes among bulk Ge–Ga–Se glasses, but among like tellurides it did worse than assuming none. Other temperatures are unchecked, and many such glasses soften or crystallise below 600 K.", "cautions": ["Some of these results are doubtful; see the notes after them."], "at_300_k_w_per_m_k": 0.12, "along_x_y_and_z_at_300_k_w_per_m_k": [0.128, 0.11, 0.122], "by_temperature_w_per_m_k": {"100 K": 0.108, "150 K": 0.115, "200 K": 0.117, "250 K": 0.119, "300 K": 0.12, "400 K": 0.121, "500 K": 0.121, "600 K": 0.122}, "notes_on_the_results": {"cautions": ["In this cell, some interpolated modes away from Γ are imaginary, and are left out."]}}, "dielectric_response": {"method": "Perturbation theory in r²SCAN+rVV10 by our DFT code, on one shifted k-point, with the ions' part from the harmonic modes at Γ. One soft mode can dominate that part in a cell.", "known_error": "These weren't checked against measurements, and defect levels in a quenched cell's gap can inflate them. In 99 chalcogenide cells the electronic constant was a median 6% above that of a method in VASP, and the static one 9%.", "electronic_dielectric_constant": 6.86, "static_dielectric_constant": 48.2, "mean_born_charges_e": {"Ge": 2.36, "Se": -0.98, "Te": 0.63}}, "run_times": ["r²SCAN+rVV10 relaxation, perturbation theory with a field and Allen–Feldman sums in our DFT code (100 atoms): 1,166 s on 16 vCPUs (AMD EPYC)."]}